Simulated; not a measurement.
{"formula": "CsLiBi2Se4", "space_group": "Cmcm", "property": "orbital make-up of the electronic states", "method": {"name": "r²SCAN+rVV10, with Löwdin's projections of the states", "program": "our DFT code", "known_error": "In our tests on 61 crystals, our DFT code and VASP agreed within 0.05 eV on a centre and 1 point on a share nine times in ten, but another choice of orbitals often changes a share by 10 to 60% of itself, and typically moves a centre by 0.1 eV, or by 0.3 for an early metal's d and 0.7 for a metal's p."}, "notes": ["Our DFT code projects the states on free atoms' orbitals, made orthogonal by Löwdin's method, and our own script averages over energy, so counts and shares are approximate.", "A shell's centre is the mean energy of the middle 80% of its filled states, over all its element's atoms, and its marks are the means around their 10% and 90% points. Its count includes its share of the bonds, so a formally empty shell has one too.", "Energies are from the valence-band top, and states are counted down to −17 eV. A shell may have gaps between its marks, so its centre is a mean and needn't be a level. Weight in a distant band can pull a mark far out, and the centre too.", "The shares of the highest filled and the lowest empty state are means over any states that are degenerate with them. Those within 0.3 eV can differ, since a flatter band nearby can outweigh that state.", "The rest of the states lies in shells that aren't named, such as most elements' outer s, or in no orbital, as between the atoms. Most metals' empty p shells aren't projected on, so their neighbours' counts and shares take in part of that weight.", "The empty d shell of Cs isn't projected on, so the other atoms' shares take in part of that weight.", "These states are calculated without spin–orbit coupling, which would split Bi 6p, Cs 5p and Se 4p, and could mix or swap the make-up of the band edges.", "The remaining notes are on the crystal's structure and ground state.", "The ground state's two gaps alone don't show whether spin–orbit coupling has inverted the bands.", "Without spin–orbit coupling, the gap in r²SCAN+rVV10 of a compound of Pb, Bi or Po can be far wider than the real one, as it is in PbTe and Bi₂Te₃.", "With spin–orbit coupling a gap in r²SCAN+rVV10 is usually too narrow, unless the bands are inverted, so it needn't be nearer the real one than the gap without."], "structure": {"cell": {"a": 4.267, "b": 14.63, "c": 14.972}, "sites": [["Cs", "4c", 0, 0.1061, 0.25], ["Li", "4c", 0, 0.8332, 0.25], ["Bi", "8f", 0, 0.3661, 0.0612], ["Se", "4a", 0, 0, 0], ["Se", "4c", 0, 0.4179, 0.25], ["Se", "8f", 0, 0.2602, 0.6063]], "relaxed_in": "r²SCAN+rVV10", "starting_structure": "a calculated one from the Alexandria database"}, "values": {"filled_shells": {"Cs 5p": {"electrons_per_atom": 6.0, "centre_eV": -7.78, "lower_mark_eV": -8.0, "upper_mark_eV": -7.5}, "Bi 6s": {"electrons_per_atom": 2.0, "centre_eV": -10.17, "lower_mark_eV": -13.2, "upper_mark_eV": -3.9}, "Bi 6p": {"electrons_per_atom": 2.3, "centre_eV": null, "lower_mark_eV": null, "upper_mark_eV": -1.8}, "Se 4p": {"electrons_per_atom": 4.8, "centre_eV": -1.74, "lower_mark_eV": -4.2, "upper_mark_eV": -0.6}}, "shares_within_0.3_eV_of_the_valence_band_top_percent": {"Se 4p": 83, "Bi 6s": 12, "Bi 6p": 2, "the rest": 2}, "shares_within_0.3_eV_of_the_conduction_band_bottom_percent": {"Bi 6p": 67, "Se 4p": 17, "Bi 6s": 2, "the rest": 14}, "shares_of_the_highest_filled_state_percent": {"Se 4p": 84, "Bi 6s": 14, "Bi 6p": 1, "the rest": 2}, "shares_of_the_lowest_empty_state_percent": {"Bi 6p": 71, "Se 4p": 12, "Bi 6s": 2, "the rest": 15}}, "ground_state": {"method": "r²SCAN+rVV10", "program": "our DFT code", "energy_above_hull_meV_per_atom": 21, "magnetic_order": "none"}, "notes_on_the_results": {"notes": ["Part of Bi 6p lies far down, among the s bands, which pull its lower mark down to −10.3 eV, and can pull its centre too, which comes out at −3.65 eV, so neither is given as a value.", "The highest energy at which Cs 5p holds most of the states is −7.50 eV, and the next band begins 3.05 eV above that."]}, "run_times": {"this_property": ["Our DFT code, r²SCAN+rVV10 single point with density of states (16 atoms, 108 k-points, 784-point k-mesh for the density of states): 2.0 min on 16 vCPUs (Intel Xeon)."]}}